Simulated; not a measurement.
{"material": "amorphous SiO₂/largely crystalline HfO₂ with an oxide layer of U, at 3.6×10¹⁴ cations/cm²", "family": "thinner and thicker dipole layers between amorphous silica and largely crystalline hafnia", "design": {"dopant": "U", "codopant": null, "share": 50, "cations": 4}, "added_cations_1e14_per_cm2": {"U": 3.63}, "method": "Learned potentials made this structure. NEP89 quenched the two films, and PET-MAD relaxed them, and then, with every mass set to 25 u, melted the middle of the stack at 5000 K, held it at 3200 K for 4.5 ps, cooled it to 1400 K in 9 ps and then to 100 K, and relaxed it. r²SCAN at 500 eV (PAW, Γ point, dipole correction) then relaxed it for up to 12 steps, towards 0.12 eV/Å. Atoms tagged 0 stayed where the potentials put them, and those tagged 2 moved as one body. The undoped stacks' and crystalline oxides' values were calculated beforehand in the DFT code, with the same PAW files. A threshold shift is the vacuum step of a blank, which is the same stack with a layer of HfO₂, less this stack's. The blank's layer has as many cations as this one. What HSE06 adds to the blank is taken from a blank with eight. No cell was tested for whether bonds still join the silica to the hafnia.", "check_against_measurements": "At this dose the method failed its check. With La, Al and Y, mean shifts from the blank were 0.165 V off, where predicting no shift gives 0.166, though the three came out in the measured order. From the stack with no layer, which wasn't the check's zero, they were 0.05 V off. The measured values were interpolated or scaled from other doses, and the other elements and quantities are unchecked at this one. No measured shift was compared for U.", "limits": "There is no silicon channel, gate metal or fixed charge, and the layer was put at the interface by hand. The potentials have no explicit long-range electrostatics. PET-MAD's energies favour large dipoles more than r²SCAN's do, so it probably exaggerates differences between layers. The slab's free faces can set its gap. The melt's height is fixed by an assumed volume for each oxide, which the added thickness mostly repeats.", "note": "This is one small glass. Its step scatters from glass to glass by 0.6 to 1.2 V, depending on the layer, so only the mean of many is a prediction. A state's shares are as the DFT code divides it among the atoms, and another division would give other shares.", "zero_of_the_shifts": "The blank only adds HfO₂ to HfO₂, which should shift nothing, yet its vacuum step lies 0.21 ± 0.05 V from that of the stack with no layer, for an unknown cause. So the zero of these shifts is unsure by about that much, and those from the blank were mostly more negative than the measured ones.", "threshold_shift_of_all_cells_V": {"mean": -0.295, "standard_error": 0.068, "cells": 122, "mean_from_the_stack_with_no_layer": -0.094}, "r2SCAN": {"vacuum_step_hafnia_less_silica_eV": -1.135, "slab_gap_eV": 1.299, "highest_filled_state_shares": {"Si": 0.0, "O": 0.96, "Hf": 0.04, "U": 0.0}, "lowest_empty_state_shares": {"Si": 0.0, "O": 0.09, "Hf": 0.0, "U": 0.91}, "threshold_shift_V": -0.423, "largest_force_left_eV_per_angstrom": 0.112, "dopants": {"U": {"effective_coordination_number": 4.25, "oxygen_bond_angstrom": 1.997, "share_of_its_oxygens_on_Si": 0.29, "share_of_its_oxygens_on_Hf": 0.53}}, "Si_O_Si_bridges": 37, "oxygens_on_one_Si": 22, "O_O_bonds": 0}, "structure_from_the_learned_potentials": {"cell_angstrom": [10.5, 10.5, 29.0], "elements": "Si O Si O Si O Si Si O O O Si O Si O O O Si O O O O Si O Si O O O O Si O O O O O O Si Si Si Si Si O O O O O Si O O O O O O O O O Si O O O Si Si O O O Si O Si O O Si Si O O Hf Hf O O Hf O Hf O O O O Hf Hf O Hf O Hf O O Hf O O O O O Hf O Hf O O O O Hf O O O O Hf O O Hf O O Hf Hf O O Hf O Hf Hf O Hf O O O Hf O O O Hf O O O O O O Hf Hf O O O U O O O O U O O O U U O O O", "tags": "0101000011111101111111011001100100101110100001111000001000010100110100101212211221211221122211122111212111112212111122111222121212212212221212221111111111111111", "positions_angstrom": [[3.743, 9.258, 7.475], [4.13, 4.385, 10.528], [0.996, 9.025, 6.633], [2.973, 0.799, 12.372], [5.669, 6.847, 7.641], [3.729, 0.395, 7.688], [1.188, 6.043, 6.314], [9.689, 3.949, 6.082], [7.489, 9.4, 12.878], [10.408, 6.573, 12.418], [1.22, 2.51, 18.141], [8.601, 0.253, 9.19], [1.25, 7.581, 10.391], [1.922, 1.111, 11.181], [6.398, 7.084, 9.066], [0.759, 5.287, 15.767], [3.042, 3.294, 14.928], [3.917, 5.468, 11.71], [0.336, 5.015, 10.241], [8.36, 9.083, 8.81], [4.199, 2.712, 18.226], [4.23, 4.778, 19.819], [3.985, 4.706, 6.435], [8.832, 0.168, 10.8], [0.562, 1.334, 19.083], [5.349, 4.508, 5.509], [6.988, 3.467, 7.343], [9.332, 4.799, 20.001], [1.654, 7.115, 17.613], [10.188, 5.199, 8.748], [9.614, 4.097, 7.71], [10.14, 9.209, 12.747], [8.946, 6.193, 9.033], [3.477, 3.138, 6.674], [2.304, 5.691, 11.898], [4.702, 2.614, 8.755], [4.601, 0.824, 12.357], [5.39, 7.019, 15.079], [4.121, 2.806, 10.223], [4.295, 1.884, 7.371], [5.262, 1.466, 18.727], [2.595, 9.152, 6.326], [4.532, 5.652, 7.686], [8.241, 4.316, 5.377], [0.747, 9.041, 8.244], [1.614, 10.216, 10.4], [0.954, 6.202, 11.193], [7.799, 7.692, 10.994], [1.726, 8.255, 19.842], [8.18, 1.117, 6.339], [0.695, 7.567, 5.967], [9.844, 1.242, 8.348], [0.072, 10.287, 6.145], [0.232, 5.026, 5.496], [5.059, 9.849, 11.903], [2.716, 5.594, 5.91], [6.854, 4.629, 6.192], [5.634, 1.477, 6.558], [7.288, 1.22, 8.75], [4.482, 6.688, 18.008], [9.772, 1.103, 6.697], [8.802, 10.143, 12.388], [5.046, 8.304, 7.138], [3.22, 8.6, 8.868], [5.031, 1.973, 11.268], [7.978, 7.516, 9.405], [6.85, 6.189, 6.701], [1.731, 8.862, 9.528], [0.929, 5.877, 7.925], [10.278, 2.436, 5.898], [10.408, 7.816, 13.546], [7.044, 1.832, 7.254], [5.225, 5.525, 15.706], [3.08, 3.048, 21.61], [2.67, 3.3, 19.574], [1.831, 6.54, 23.196], [5.935, 4.795, 23.62], [3.406, 9.356, 17.806], [2.783, 9.942, 19.572], [0.685, 4.791, 23.623], [1.832, 3.042, 23.196], [4.301, 0.987, 19.964], [8.33, 3.042, 21.611], [6.55, 2.229, 19.264], [6.93, 4.925, 18.801], [9.743, 8.29, 22.092], [7.082, 3.043, 23.197], [1.171, 0.821, 14.436], [9.524, 4.427, 16.261], [0.687, 8.291, 23.617], [4.494, 8.294, 22.092], [5.609, 10.044, 21.807], [0.656, 1.871, 11.827], [5.139, 4.68, 17.816], [9.636, 1.589, 19.774], [0.687, 1.293, 23.619], [8.329, 6.546, 21.61], [5.729, 0.139, 17.953], [7.197, 7.762, 18.3], [6.128, 8.204, 11.995], [3.128, 4.796, 23.569], [8.249, 6.442, 19.455], [0.357, 6.539, 21.807], [0.295, 2.703, 15.729], [4.392, 8.416, 19.958], [9.553, 8.003, 19.841], [5.263, 8.665, 18.048], [6.169, 8.072, 16.043], [0.36, 3.043, 21.806], [3.078, 10.042, 21.609], [0.828, 10.38, 18.363], [9.744, 4.791, 22.093], [3.044, 4.892, 17.065], [1.7, 4.974, 19.594], [10.385, 2.118, 13.599], [3.527, 0.904, 16.19], [8.379, 1.296, 23.568], [1.83, 10.041, 23.194], [0.227, 8.363, 18.307], [8.888, 3.188, 17.561], [7.948, 5.528, 15.496], [9.744, 1.293, 22.093], [5.936, 1.293, 23.622], [7.08, 6.544, 23.195], [8.229, 3.183, 19.4], [3.129, 8.293, 23.567], [2.891, 6.569, 19.397], [3.128, 1.294, 23.562], [1.235, 7.622, 14.473], [8.376, 4.794, 23.565], [4.494, 4.794, 22.093], [1.778, 1.326, 20.157], [8.379, 8.293, 23.569], [8.328, 10.044, 21.611], [8.214, 7.584, 16.405], [5.608, 3.043, 21.808], [3.079, 6.543, 21.61], [5.937, 8.296, 23.619], [9.518, 3.985, 14.108], [0.355, 10.042, 21.807], [9.309, 6.284, 17.585], [4.496, 1.293, 22.091], [7.082, 10.043, 23.198], [5.608, 6.545, 21.805], [4.699, 6.839, 11.483], [3.857, 7.529, 14.948], [1.955, 1.72, 16.052], [2.619, 2.184, 10.179], [6.253, 6.961, 13.689], [8.094, 4.984, 11.708], [5.776, 3.21, 16.396], [5.031, 3.406, 14.572], [9.08, 7.416, 14.415], [5.102, 1.423, 13.776], [8.893, 0.991, 13.301], [2.399, 6.283, 15.774], [8.092, 5.413, 13.438], [9.515, 8.92, 16.827], [6.851, 3.767, 13.811], [4.382, 4.716, 13.088]]}, "structure_after_r2SCAN": {"cell_angstrom": [10.5, 10.5, 29.0], "elements": "Si O Si O Si O Si Si O O O Si O Si O O O Si O O O O Si O Si O O O O Si O O O O O O Si Si Si Si Si O O O O O Si O O O O O O O O O Si O O O Si Si O O O Si O Si O O Si Si O O Hf Hf O O Hf O Hf O O O O Hf Hf O Hf O Hf O O Hf O O O O O Hf O Hf O O O O Hf O O O O Hf O O Hf O O Hf Hf O O Hf O Hf Hf O Hf O O O Hf O O O Hf O O O O O O Hf Hf O O O U O O O O U O O O U U O O O", "tags": "0101000011111101111111011001100100101110100001111000001000010100110100101212211221211221122211122111212111112212111122111222121212212212221212221111111111111111", "positions_angstrom": [[3.743, 9.258, 7.475], [4.104, 4.453, 10.477], [0.996, 9.025, 6.633], [3.066, 0.744, 12.31], [5.669, 6.847, 7.641], [3.729, 0.395, 7.688], [1.188, 6.043, 6.314], [9.689, 3.949, 6.082], [7.518, 9.347, 12.887], [10.411, 6.547, 12.382], [1.388, 2.431, 18.023], [8.603, 0.252, 9.18], [1.251, 7.576, 10.375], [1.975, 1.089, 11.166], [6.398, 7.084, 9.066], [0.89, 5.248, 15.587], [3.182, 3.178, 14.817], [3.919, 5.515, 11.685], [0.349, 4.998, 10.231], [8.35, 9.084, 8.788], [4.375, 2.637, 18.073], [4.407, 4.692, 19.676], [3.985, 4.706, 6.435], [8.837, 0.139, 10.791], [0.73, 1.249, 18.958], [5.349, 4.508, 5.509], [6.988, 3.467, 7.343], [9.508, 4.712, 19.86], [1.818, 7.029, 17.438], [10.188, 5.199, 8.748], [9.614, 4.097, 7.71], [10.177, 9.18, 12.712], [8.946, 6.193, 9.033], [3.477, 3.138, 6.674], [2.307, 5.705, 11.896], [4.702, 2.614, 8.755], [4.693, 0.822, 12.255], [5.502, 6.964, 14.956], [4.115, 2.868, 10.207], [4.295, 1.884, 7.371], [5.435, 1.389, 18.578], [2.595, 9.152, 6.326], [4.532, 5.652, 7.686], [8.241, 4.316, 5.377], [0.747, 9.041, 8.244], [1.62, 10.211, 10.388], [0.969, 6.193, 11.161], [7.845, 7.665, 10.974], [1.892, 8.164, 19.696], [8.18, 1.117, 6.339], [0.695, 7.567, 5.967], [9.844, 1.242, 8.348], [0.072, 10.287, 6.145], [0.232, 5.026, 5.496], [5.206, 9.921, 11.654], [2.716, 5.594, 5.91], [6.854, 4.629, 6.192], [5.634, 1.477, 6.558], [7.288, 1.22, 8.75], [4.607, 6.604, 17.872], [9.772, 1.103, 6.697], [8.822, 10.1, 12.376], [5.046, 8.304, 7.138], [3.22, 8.6, 8.868], [5.038, 2.113, 11.298], [7.989, 7.517, 9.377], [6.85, 6.189, 6.701], [1.735, 8.859, 9.519], [0.929, 5.877, 7.925], [10.278, 2.436, 5.898], [10.492, 7.798, 13.512], [7.044, 1.832, 7.254], [5.298, 5.474, 15.583], [3.273, 2.96, 21.481], [2.857, 3.196, 19.456], [2.024, 6.452, 23.067], [6.127, 4.707, 23.491], [3.563, 9.301, 17.684], [2.949, 9.864, 19.455], [0.877, 4.703, 23.494], [2.024, 2.954, 23.067], [4.467, 0.923, 19.816], [8.522, 2.954, 21.481], [6.716, 2.154, 19.126], [7.098, 4.846, 18.671], [9.936, 8.202, 21.963], [7.274, 2.955, 23.068], [1.222, 0.721, 14.387], [9.647, 4.405, 16.166], [0.88, 8.203, 23.487], [4.686, 8.206, 21.963], [5.801, 9.956, 21.678], [0.712, 1.832, 11.836], [5.317, 4.616, 17.703], [9.805, 1.504, 19.642], [0.879, 1.205, 23.49], [8.521, 6.458, 21.48], [5.903, 0.062, 17.805], [7.332, 7.668, 18.215], [6.17, 8.219, 11.909], [3.32, 4.708, 23.439], [8.422, 6.352, 19.36], [0.55, 6.451, 21.678], [0.465, 2.698, 15.601], [4.568, 8.34, 19.826], [9.727, 7.909, 19.695], [5.415, 8.595, 17.928], [6.284, 7.991, 15.943], [0.552, 2.955, 21.677], [3.27, 9.954, 21.479], [0.998, 10.309, 18.218], [9.937, 4.703, 21.964], [3.159, 4.796, 16.927], [1.888, 4.876, 19.482], [10.417, 2.051, 13.584], [3.663, 0.813, 16.033], [8.571, 1.208, 23.439], [2.023, 9.953, 23.064], [0.394, 8.296, 18.174], [9.042, 3.111, 17.417], [8.043, 5.475, 15.396], [9.937, 1.205, 21.963], [6.128, 1.205, 23.492], [7.272, 6.455, 23.066], [8.408, 3.093, 19.273], [3.321, 8.205, 23.438], [3.052, 6.477, 19.294], [3.321, 1.206, 23.432], [1.341, 7.581, 14.392], [8.568, 4.706, 23.436], [4.686, 4.706, 21.964], [1.934, 1.237, 20.044], [8.572, 8.205, 23.439], [8.521, 9.956, 21.482], [8.325, 7.525, 16.345], [5.8, 2.955, 21.679], [3.271, 6.455, 21.48], [6.129, 8.208, 23.49], [9.59, 3.949, 14.003], [0.548, 9.954, 21.677], [9.466, 6.196, 17.454], [4.689, 1.205, 21.962], [7.275, 9.955, 23.068], [5.8, 6.457, 21.676], [4.677, 6.898, 11.461], [3.977, 7.501, 14.809], [2.1, 1.64, 15.931], [2.635, 2.198, 10.179], [6.359, 6.913, 13.566], [8.172, 4.946, 11.606], [5.936, 3.202, 16.221], [5.158, 3.34, 14.404], [9.178, 7.375, 14.382], [5.242, 1.324, 13.693], [8.915, 0.942, 13.299], [2.551, 6.195, 15.652], [8.223, 5.42, 13.316], [9.629, 8.858, 16.747], [6.913, 3.768, 13.594], [4.392, 4.778, 13.061]]}, "run_times": ["melt and quench of 2 cells with the learned potential PET-MAD, 64 runs (160 atoms): 1,976 to 4,891 s each on 4 vCPUs (AMD EPYC, Intel Xeon).", "r²SCAN relaxation, 128 runs (160 atoms): 357 to 4,882 s each on 16 vCPUs (AMD EPYC, Intel Xeon).", "HSE06 single point, 4 runs (160 atoms): 571 to 777 s each on 16 vCPUs (AMD EPYC)."]}